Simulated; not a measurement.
{"material": "W₅Si₃ on O-terminated diamond(001)", "family": "contacts to diamond", "design": {"semiconductor": "diamond", "face": "(001)", "contact": "W5Si3", "termination": "O"}, "name": "W₅Si₃ on O-terminated diamond(001)", "semiconductor": "diamond", "semiconductor_face": "(001)", "contact": "W5Si3", "contact_structure": "W₅Si₃ type", "contact_space_group": "I4/mcm", "spin": "none, so any magnetic order is left out", "terminating_element": "O", "segregated_element": null, "method": "Periodic cells of alternating semiconductor and contact, each with two interfaces and its own orientation of the contact, which takes the strain. The learned potential PET-MAD chose each cell's endings and arrangement. Our DFT code then relaxed all but the semiconductor's middle in r²SCAN (PAW, 480 eV). A barrier joins r²SCAN's Fermi level to the bulk's HSE06 band edges through the electrostatic potential in that middle, with spin–orbit coupling in the valence edge. It and the interface energy are means of the cell's two interfaces. The interface energy is against the bulk semiconductor and the strained contact, whose strain energy is the learned potential's, at the chemical potentials given, which are in the middle of any range that is left free, and against the pure element for any added atoms. That with no reservoir has each cell at the potentials that favour it least, of those that the two crystals allow. A relaxation has settled once its forces are under 0.12 eV/Å and the next step promises under 0.03 eV, or once they are under 0.35 eV/Å and two steps have gained under 0.03 eV.", "check_against_measurements": {"summary": "This method failed its comparison with measurements on such contacts. Against published hole barriers of 38 contacts on bare or terminated diamond, it was 0.62 eV off (root mean square), and 0.31 eV too high on average. The difference between two contacts or terminations was 0.66 eV off, which ties with the 0.67 eV of predicting none. Compounds and interface energies are unchecked. That comparison came before terminated faces were made to keep their order, and a rerun of most of those cases was no better. The calculated gap is 5.30 eV, against a measured 5.47 (as quoted by Baumann and Nemanich, Journal of Applied Physics 83, 2072, 1998). So these values are this method's, and aren't known to be a real contact's.", "properties": {}}, "notes": ["the interface energy includes the added atoms' binding, against their own gas or crystal, so it can be negative", "every interface is clean and at 0 K; the search lets the outer 3 to 4 Å of each crystal mix, which for a reactive metal can take up most or all of the contact, as that may be only 11 Å thick", "the search is short and can miss the lowest arrangement, and the barriers have no image lowering or band bending", "the k-mesh is shifted to leave out the zone's centre, so states at a band's very edge aren't sampled; a negative barrier means that the Fermi level lies in the band, and its size is rough", "VASP supplied the band edges' small steps from the k-mesh to the true extrema, and the spin–orbit shift", "each face has one terminating atom for each of its outer atoms, and the search favoured arrangements that keep that layer on it under the contact"], "electron_barrier_eV": 2.94, "hole_barrier_eV": 2.35, "hse06_band_gap_eV": 5.3, "interface_energy_J_per_m2": -1.41, "interface_energy_with_no_reservoir_J_per_m2": -1.41, "values_are": "means over the cells", "cells_without_a_result": 0, "barrier_standard_error_eV": 0.41, "barrier_standard_error_is": "from these cells' scatter", "chemical_potentials_against_the_elements_eV": {"C": 0.0, "W": -0.13, "Si": -0.21}, "cells": [{"contact_face": "(100)", "contact_strains_percent": [4.7, 1.9], "area_angstrom2": 50.7, "formula": "C176O16Si18W30", "electron_barrier_eV": 2.53, "hole_barrier_eV": 2.76, "interface_energy_J_per_m2": -1.18, "rough_electron_barriers_at_the_semiconductors_upper_and_lower_faces_from_the_field_in_its_middle_eV": [3.07, 1.99], "k_mesh": [6, 4, 1], "largest_force_eV_per_angstrom": 0.316, "relaxation_settled": true, "thickest_mixed_layer_angstrom": 0.0, "contact_atoms": 48, "contact_atoms_over_3.6_angstrom_from_the_semiconductors": 42, "structure_from_the_learned_potential": {"lattice_angstrom": [[5.035, 0.0, 0.0], [0.0, 10.071, 0.0], [-2.512, 3.502, 36.916]], "species": ["W", "W", "W", "W", "Si", "Si", "W", "W", "Si", "Si", "W", "W", "W", "W", "O", "O", "O", "O", "O", "O", "O", "O", "C", "C", "C", "C", "C", "C", "C", "C", "C", "C", "C", "C", "C", "C", "C", "C", "C", "C", "C", "C", "C", "C", "C", "C", "C", "C", "C", "C", "C", "C", "C", "C", "C", "C", "C", "C", "C", "C", "C", "C", "C", "C", "C", "C", "C", "C", "C", "C", "C", "C", "C", "C", "C", "C", "C", "C", "C", "C", "C", "C", "C", "C", "C", "C", "C", "C", "C", "C", "C", "C", "C", "C", "C", "C", "C", "C", "C", "C", "C", "C", "C", "C", "C", "C", "C", "C", "C", "C", "C", "C", "C", "C", "C", "C", "C", "C", "C", "C", "C", "C", "C", "C", "C", "C", "C", "C", "C", "C", "C", "C", "C", "C", "C", "C", "C", "C", "C", "C", "C", "C", "C", "C", "C", "C", "C", "C", "C", "C", "C", "C", "C", "C", "C", "C", "C", "C", "C", "C", "C", "C", "C", "C", "C", "C", "C", "C", "C", "C", "C", "C", "C", "C", "C", "C", "C", "C", "C", "C", "C", "C", "C", "C", "C", "C", "C", "C", "C", "C", "C", "C", "C", "C", "C", "C", "C", "C", "O", "O", "O", "O", "O", "O", "O", "O", "Si", "Si", "W", "W", "Si", "Si", "W", "W", "W", "W", "Si", "Si", "W", "W", "W", "W", "Si", "Si", "W", "W", "Si", "Si", "W", "W", "W", "W", "Si", "Si", "W", "W", "W", "W", "Si", "Si"], "cartesian_positions_angstrom": [[2.517, 1.476, -14.688], [5.038, 5.957, -14.673], [3.766, 8.743, -14.005], [1.252, 8.743, -14.004], [1.268, 3.707, -13.936], [3.766, 3.712, -13.936], [5.032, 1.436, -13.274], [2.518, 6.015, -13.236], [2.517, 0.536, -12.374], [5.035, 6.916, -12.365], [5.036, 4.356, -11.836], [2.521, 3.107, -11.776], [5.04, 9.465, -11.626], [2.521, 8.062, -11.545], [1.224, 3.796, -10.251], [3.81, 3.801, -10.25], [1.238, 8.844, -10.107], [3.803, 8.84, -10.109], [0.006, 1.206, -9.713], [2.523, 6.362, -9.69], [0.005, 6.312, -9.672], [2.522, 1.268, -9.668], [0.837, 3.77, -8.902], [4.201, 3.772, -8.902], [3.802, 6.312, -8.843], [1.234, 6.311, -8.84], [1.246, 1.242, -8.852], [3.791, 1.241, -8.854], [0.835, 8.807, -8.794], [4.208, 8.809, -8.796], [1.225, 5.026, -8.038], [3.81, 5.029, -8.038], [3.82, 2.518, -8.04], [1.214, 2.519, -8.038], [1.222, 7.558, -7.982], [3.82, 7.558, -7.985], [1.225, 10.067, -7.987], [3.815, 10.068, -7.989], [2.518, 5.002, -7.175], [2.517, 2.548, -7.178], [2.521, 7.575, -7.136], [2.521, 10.042, -7.137], [5.036, 5.057, -7.094], [5.034, 2.504, -7.091], [0.0, 0.033, -7.058], [0.003, 7.524, -7.052], [2.52, 6.284, -6.258], [2.519, 3.776, -6.255], [2.519, 1.265, -6.262], [2.52, 8.81, -6.226], [5.035, 3.78, -6.22], [0.0, 6.286, -6.191], [-0.001, 8.815, -6.195], [0.001, 1.268, -6.195], [3.772, 3.778, -5.344], [3.768, 6.287, -5.337], [1.27, 6.288, -5.339], [1.265, 3.777, -5.346], [3.769, 1.264, -5.337], [3.774, 8.812, -5.327], [1.269, 1.267, -5.338], [1.263, 8.813, -5.331], [3.771, 2.52, -4.45], [3.771, 5.034, -4.449], [1.265, 5.035, -4.45], [3.772, 0.002, -4.445], [3.772, 7.55, -4.446], [1.264, 7.552, -4.448], [1.263, 10.074, -4.446], [1.265, 2.52, -4.449], [2.518, 7.553, -3.561], [2.518, 0.0, -3.561], [2.518, 2.518, -3.561], [2.518, 5.036, -3.561], [0.0, 7.553, -3.561], [0.0, 0.0, -3.561], [0.0, 2.518, -3.561], [5.036, 5.036, -3.561], [2.518, 8.812, -2.67], [2.518, 1.259, -2.67], [2.518, 3.777, -2.67], [2.518, 6.294, -2.67], [0.0, 8.812, -2.67], [0.0, 1.259, -2.67], [5.036, 3.777, -2.67], [5.036, 6.294, -2.67], [3.777, 6.294, -1.78], [3.777, 8.812, -1.78], [3.777, 1.259, -1.78], [3.777, 3.777, -1.78], [1.259, 6.294, -1.78], [1.259, 8.812, -1.78], [1.259, 1.259, -1.78], [1.259, 3.777, -1.78], [3.777, 7.553, -0.89], [3.777, 10.071, -0.89], [3.777, 2.518, -0.89], [3.777, 5.036, -0.89], [1.259, 7.553, -0.89], [1.259, 10.071, -0.89], [1.259, 2.518, -0.89], [1.259, 5.036, -0.89], [0.0, 5.036, 0.0], [0.0, 7.553, 0.0], [0.0, 0.0, 0.0], [0.0, 2.518, 0.0], [2.518, 5.036, 0.0], [2.518, 7.553, 0.0], [2.518, 0.0, 0.0], [2.518, 2.518, 0.0], [0.0, 6.294, 0.89], [0.0, 8.812, 0.89], [0.0, 1.259, 0.89], [5.036, 3.777, 0.89], [2.518, 6.294, 0.89], [2.518, 8.812, 0.89], [2.518, 1.259, 0.89], [2.518, 3.777, 0.89], [1.259, 3.777, 1.78], [1.259, 6.294, 1.78], [1.259, 8.812, 1.78], [1.259, 1.259, 1.78], [3.777, 3.777, 1.78], [3.777, 6.294, 1.78], [3.777, 8.812, 1.78], [3.777, 1.259, 1.78], [1.259, 5.036, 2.67], [1.259, 7.553, 2.67], [1.259, 0.0, 2.67], [1.259, 2.518, 2.67], [3.777, 5.036, 2.67], [3.777, 7.553, 2.67], [3.777, 0.0, 2.67], [3.777, 2.518, 2.67], [2.518, 2.518, 3.561], [2.518, 5.036, 3.561], [2.518, 7.553, 3.561], [2.518, 0.0, 3.561], [5.036, 2.518, 3.561], [5.036, 5.036, 3.561], [5.036, 7.553, 3.561], [0.0, 0.0, 3.561], [0.001, 1.259, 4.444], [2.519, 3.777, 4.448], [5.035, 6.296, 4.445], [5.035, 8.814, 4.447], [5.04, 3.774, 4.449], [2.517, 6.29, 4.448], [2.52, 8.813, 4.45], [2.522, 1.262, 4.451], [1.255, 6.288, 5.338], [1.255, 8.816, 5.336], [1.262, 3.774, 5.341], [3.778, 6.291, 5.335], [3.785, 1.259, 5.337], [3.78, 3.771, 5.337], [1.255, 1.26, 5.335], [3.782, 8.812, 5.34], [1.252, 5.029, 6.231], [3.78, 5.031, 6.224], [3.78, 2.514, 6.229], [1.259, 2.516, 6.233], [3.774, 7.549, 6.222], [1.255, 7.552, 6.218], [3.778, 0.003, 6.231], [1.256, 10.077, 6.229], [2.517, 5.039, 7.086], [2.523, 2.504, 7.11], [2.512, 7.566, 7.105], [-0.002, 7.534, 7.106], [5.032, 5.021, 7.145], [0.001, 0.01, 7.121], [-0.002, 2.538, 7.135], [2.516, -0.006, 7.12], [2.518, 3.774, 7.945], [-0.003, 8.778, 7.961], [2.515, 6.324, 7.963], [0.002, 1.328, 8.021], [2.518, 1.203, 8.022], [2.516, 8.834, 8.024], [5.03, 6.258, 8.035], [5.037, 3.776, 8.089], [1.219, 8.809, 8.885], [3.812, 8.81, 8.886], [3.736, 6.289, 8.897], [1.293, 6.292, 8.899], [1.338, 3.773, 8.916], [3.698, 3.772, 8.911], [3.783, 1.257, 8.934], [1.255, 1.258, 8.937], [0.847, -0.012, 9.716], [4.188, -0.014, 9.717], [1.667, 5.045, 9.725], [3.367, 5.043, 9.724], [1.249, 7.554, 9.732], [3.769, 7.553, 9.727], [3.36, 2.507, 9.763], [1.681, 2.507, 9.769], [2.514, 7.575, 10.556], [-0.008, 7.524, 10.558], [1.224, 10.03, 11.053], [3.818, 10.037, 11.058], [3.709, 2.645, 11.1], [3.702, 5.024, 11.081], [1.348, 5.023, 11.086], [1.336, 2.653, 11.111], [2.531, 3.831, 11.797], [0.008, 0.402, 12.158], [0.008, 5.189, 12.833], [2.53, 9.508, 12.984], [1.29, 7.253, 13.447], [3.76, 7.251, 13.451], [1.256, 2.178, 13.601], [3.791, 2.173, 13.625], [2.525, 4.94, 14.18], [0.006, 9.383, 14.293], [0.013, 3.947, 15.04], [2.514, 0.502, 15.157], [0.011, 6.472, 15.628], [2.52, 7.99, 15.661], [2.521, 2.977, 16.093], [0.002, 1.403, 16.109], [2.523, 5.555, 16.624], [0.0, 8.876, 16.694], [0.007, 4.437, 17.51], [2.52, 9.998, 17.564], [3.781, 2.189, 18.224], [1.259, 2.187, 18.225], [3.778, 7.204, 18.254], [1.262, 7.208, 18.254], [0.003, 10.009, 18.934], [2.52, 4.433, 18.906], [2.523, 8.865, 19.834], [0.002, 5.543, 19.814], [2.524, 1.367, 20.348], [-0.0, 2.98, 20.344], [0.005, 7.988, 20.861], [2.519, 6.424, 20.859], [0.004, 0.485, 21.362], [2.519, 3.858, 21.344]]}, "structure_relaxed_in_r2scan": {"lattice_angstrom": [[5.035, 0.0, 0.0], [0.0, 10.071, 0.0], [-2.517, 3.385, 37.056]], "species": ["W", "W", "W", "W", "Si", "Si", "W", "W", "Si", "Si", "W", "W", "W", "W", "O", "O", "O", "O", "O", "O", "O", "O", "C", "C", "C", "C", "C", "C", "C", "C", "C", "C", "C", "C", "C", "C", "C", "C", "C", "C", "C", "C", "C", "C", "C", "C", "C", "C", "C", "C", "C", "C", "C", "C", "C", "C", "C", "C", "C", "C", "C", "C", "C", "C", "C", "C", "C", "C", "C", "C", "C", "C", "C", "C", "C", "C", "C", "C", "C", "C", "C", "C", "C", "C", "C", "C", "C", "C", "C", "C", "C", "C", "C", "C", "C", "C", "C", "C", "C", "C", "C", "C", "C", "C", "C", "C", "C", "C", "C", "C", "C", "C", "C", "C", "C", "C", "C", "C", "C", "C", "C", "C", "C", "C", "C", "C", "C", "C", "C", "C", "C", "C", "C", "C", "C", "C", "C", "C", "C", "C", "C", "C", "C", "C", "C", "C", "C", "C", "C", "C", "C", "C", "C", "C", "C", "C", "C", "C", "C", "C", "C", "C", "C", "C", "C", "C", "C", "C", "C", "C", "C", "C", "C", "C", "C", "C", "C", "C", "C", "C", "C", "C", "C", "C", "C", "C", "C", "C", "C", "C", "C", "C", "C", "C", "C", "C", "C", "C", "O", "O", "O", "O", "O", "O", "O", "O", "Si", "Si", "W", "W", "Si", "Si", "W", "W", "W", "W", "Si", "Si", "W", "W", "W", "W", "Si", "Si", "W", "W", "Si", "Si", "W", "W", "W", "W", "Si", "Si", "W", "W", "W", "W", "Si", "Si"], "cartesian_positions_angstrom": [[2.518, 1.486, -14.763], [5.036, 5.974, -14.767], [3.776, 8.758, -14.109], [1.263, 8.759, -14.108], [1.263, 3.728, -14.001], [3.774, 3.728, -14.001], [5.036, 1.425, -13.309], [2.519, 6.036, -13.286], [2.52, 0.546, -12.459], [5.036, 6.924, -12.459], [5.036, 4.403, -11.886], [2.518, 3.091, -11.87], [5.035, 9.396, -11.702], [2.519, 8.136, -11.661], [1.225, 3.797, -10.266], [3.812, 3.797, -10.266], [1.237, 8.84, -10.126], [3.8, 8.84, -10.124], [0.001, 1.227, -9.718], [2.52, 6.349, -9.692], [0.002, 6.307, -9.682], [2.52, 1.259, -9.664], [0.838, 3.774, -8.937], [4.197, 3.773, -8.936], [3.796, 6.306, -8.854], [1.244, 6.306, -8.854], [1.243, 1.246, -8.86], [3.795, 1.246, -8.858], [0.836, 8.81, -8.831], [4.201, 8.81, -8.829], [1.221, 5.026, -8.047], [3.814, 5.026, -8.046], [3.819, 2.525, -8.049], [1.217, 2.525, -8.051], [1.219, 7.559, -8.001], [3.819, 7.558, -7.999], [1.221, 10.066, -8.0], [3.817, 10.066, -7.998], [2.518, 5.008, -7.182], [2.517, 2.551, -7.183], [2.518, 7.569, -7.151], [2.518, 10.04, -7.146], [5.036, 5.056, -7.098], [5.036, 2.505, -7.1], [0.002, 0.035, -7.065], [0.002, 7.528, -7.06], [2.518, 6.287, -6.258], [2.517, 3.78, -6.261], [2.517, 1.264, -6.268], [2.517, 8.804, -6.238], [5.036, 3.779, -6.227], [0.001, 6.289, -6.198], [0.001, 8.818, -6.202], [0.001, 1.272, -6.202], [3.773, 3.778, -5.349], [3.77, 6.288, -5.34], [1.267, 6.288, -5.339], [1.263, 3.777, -5.347], [3.768, 1.266, -5.345], [3.772, 8.813, -5.334], [1.267, 1.266, -5.343], [1.263, 8.813, -5.333], [3.77, 2.519, -4.453], [3.77, 5.034, -4.452], [1.265, 5.034, -4.451], [3.77, 0.005, -4.45], [3.771, 7.552, -4.45], [1.265, 7.552, -4.45], [1.265, 10.076, -4.45], [1.266, 2.518, -4.452], [2.518, 7.553, -3.561], [2.518, 0.0, -3.561], [2.518, 2.518, -3.561], [2.518, 5.036, -3.561], [0.0, 7.553, -3.561], [0.0, 0.0, -3.561], [0.0, 2.518, -3.561], [5.036, 5.036, -3.561], [2.518, 8.812, -2.67], [2.518, 1.259, -2.67], [2.518, 3.777, -2.67], [2.518, 6.294, -2.67], [0.0, 8.812, -2.67], [0.0, 1.259, -2.67], [5.036, 3.777, -2.67], [5.036, 6.294, -2.67], [3.777, 6.294, -1.78], [3.777, 8.812, -1.78], [3.777, 1.259, -1.78], [3.777, 3.777, -1.78], [1.259, 6.294, -1.78], [1.259, 8.812, -1.78], [1.259, 1.259, -1.78], [1.259, 3.777, -1.78], [3.777, 7.553, -0.89], [3.777, 10.071, -0.89], [3.777, 2.518, -0.89], [3.777, 5.036, -0.89], [1.259, 7.553, -0.89], [1.259, 10.071, -0.89], [1.259, 2.518, -0.89], [1.259, 5.036, -0.89], [0.0, 5.036, 0.0], [0.0, 7.553, 0.0], [0.0, 0.0, 0.0], [0.0, 2.518, 0.0], [2.518, 5.036, 0.0], [2.518, 7.553, 0.0], [2.518, 0.0, 0.0], [2.518, 2.518, 0.0], [0.0, 6.294, 0.89], [0.0, 8.812, 0.89], [0.0, 1.259, 0.89], [5.036, 3.777, 0.89], [2.518, 6.294, 0.89], [2.518, 8.812, 0.89], [2.518, 1.259, 0.89], [2.518, 3.777, 0.89], [1.259, 3.777, 1.78], [1.259, 6.294, 1.78], [1.259, 8.812, 1.78], [1.259, 1.259, 1.78], [3.777, 3.777, 1.78], [3.777, 6.294, 1.78], [3.777, 8.812, 1.78], [3.777, 1.259, 1.78], [1.259, 5.036, 2.67], [1.259, 7.553, 2.67], [1.259, 0.0, 2.67], [1.259, 2.518, 2.67], [3.777, 5.036, 2.67], [3.777, 7.553, 2.67], [3.777, 0.0, 2.67], [3.777, 2.518, 2.67], [2.518, 2.518, 3.561], [2.518, 5.036, 3.561], [2.518, 7.553, 3.561], [2.518, 0.0, 3.561], [5.036, 2.518, 3.561], [5.036, 5.036, 3.561], [5.036, 7.553, 3.561], [0.0, 0.0, 3.561], [-0.0, 1.259, 4.451], [2.514, 3.778, 4.453], [5.034, 6.296, 4.449], [5.033, 8.815, 4.447], [5.035, 3.774, 4.452], [2.516, 6.292, 4.45], [2.519, 8.812, 4.452], [2.519, 1.262, 4.452], [1.255, 6.29, 5.34], [1.253, 8.814, 5.336], [1.255, 3.775, 5.347], [3.776, 6.289, 5.34], [3.78, 1.254, 5.343], [3.776, 3.774, 5.344], [1.256, 1.255, 5.342], [3.781, 8.814, 5.341], [1.249, 5.036, 6.235], [3.779, 5.033, 6.234], [3.778, 2.513, 6.234], [1.256, 2.512, 6.236], [3.774, 7.552, 6.225], [1.255, 7.553, 6.223], [3.78, 0.001, 6.239], [1.256, 10.07, 6.235], [2.514, 5.038, 7.093], [2.518, 2.497, 7.114], [2.513, 7.564, 7.114], [-0.002, 7.528, 7.115], [5.031, 5.021, 7.154], [0.001, 0.01, 7.129], [-0.002, 2.534, 7.141], [2.517, -0.011, 7.127], [2.514, 3.772, 7.946], [-0.004, 8.776, 7.972], [2.511, 6.322, 7.972], [0.001, 1.322, 8.029], [2.518, 1.197, 8.033], [2.513, 8.83, 8.037], [5.03, 6.26, 8.049], [5.029, 3.776, 8.092], [1.217, 8.809, 8.904], [3.809, 8.808, 8.902], [3.732, 6.286, 8.911], [1.292, 6.284, 8.913], [1.33, 3.773, 8.914], [3.695, 3.77, 8.918], [3.785, 1.248, 8.944], [1.253, 1.257, 8.945], [0.846, -0.01, 9.743], [4.193, -0.018, 9.746], [1.667, 5.037, 9.745], [3.366, 5.038, 9.747], [1.255, 7.548, 9.745], [3.777, 7.549, 9.745], [3.357, 2.502, 9.767], [1.68, 2.511, 9.768], [2.516, 7.594, 10.564], [-0.002, 7.511, 10.572], [1.213, 10.028, 11.073], [3.824, 10.026, 11.076], [3.692, 2.637, 11.097], [3.69, 5.006, 11.091], [1.346, 5.003, 11.09], [1.343, 2.641, 11.099], [2.52, 3.816, 11.82], [0.002, 0.312, 12.214], [0.002, 5.014, 13.012], [2.52, 9.4, 13.143], [1.281, 7.133, 13.46], [3.758, 7.133, 13.462], [1.25, 2.035, 13.748], [3.788, 2.031, 13.755], [2.52, 4.81, 14.224], [0.002, 9.261, 14.37], [0.006, 3.816, 15.182], [2.513, 0.372, 15.307], [0.003, 6.36, 15.653], [2.519, 7.809, 15.708], [2.518, 2.891, 16.203], [0.002, 1.286, 16.204], [2.52, 5.431, 16.711], [0.0, 8.772, 16.782], [0.0, 4.334, 17.609], [2.52, 9.896, 17.677], [3.782, 2.084, 18.3], [1.256, 2.085, 18.3], [3.781, 7.098, 18.317], [1.258, 7.098, 18.316], [0.003, 9.908, 19.016], [2.519, 4.339, 18.996], [2.519, 8.751, 19.888], [0.003, 5.438, 19.883], [2.52, 1.302, 20.42], [0.002, 2.845, 20.407], [0.002, 7.868, 20.938], [2.519, 6.338, 20.943], [0.001, 0.338, 21.447], [2.52, 3.805, 21.434]]}}, {"contact_face": "(101)", "contact_strains_percent": [4.7, -6.9], "area_angstrom2": 50.7, "formula": "C152O16Si18W30", "electron_barrier_eV": 3.35, "hole_barrier_eV": 1.94, "interface_energy_J_per_m2": -1.63, "k_mesh": [4, 4, 1], "largest_force_eV_per_angstrom": 0.273, "relaxation_settled": true, "thickest_mixed_layer_angstrom": 0.0, "contact_atoms": 48, "contact_atoms_over_3.6_angstrom_from_the_semiconductors": 37, "structure_from_the_learned_potential": {"lattice_angstrom": [[5.035, 5.035, 0.0], [-5.035, 5.035, 0.0], [1.42, -2.961, 33.531]], "species": ["W", "Si", "W", "W", "Si", "W", "W", "Si", "W", "W", "W", "Si", "W", "Si", "O", "O", "O", "O", "O", "O", "O", "O", "C", "C", "C", "C", "C", "C", "C", "C", "C", "C", "C", "C", "C", "C", "C", "C", "C", "C", "C", "C", "C", "C", "C", "C", "C", "C", "C", "C", "C", "C", "C", "C", "C", "C", "C", "C", "C", "C", "C", "C", "C", "C", "C", "C", "C", "C", "C", "C", "C", "C", "C", "C", "C", "C", "C", "C", "C", "C", "C", "C", "C", "C", "C", "C", "C", "C", "C", "C", "C", "C", "C", "C", "C", "C", "C", "C", "C", "C", "C", "C", "C", "C", "C", "C", "C", "C", "C", "C", "C", "C", "C", "C", "C", "C", "C", "C", "C", "C", "C", "C", "C", "C", "C", "C", "C", "C", "C", "C", "C", "C", "C", "C", "C", "C", "C", "C", "C", "C", "C", "C", "C", "C", "C", "C", "C", "C", "C", "C", "C", "C", "C", "C", "C", "C", "C", "C", "C", "C", "C", "C", "C", "C", "C", "C", "C", "C", "C", "C", "C", "C", "C", "C", "O", "O", "O", "O", "O", "O", "O", "O", "Si", "W", "W", "Si", "W", "W", "Si", "W", "W", "Si", "W", "W", "Si", "W", "Si", "W", "W", "Si", "W", "Si", "W", "W", "Si", "W", "W", "Si", "W", "Si", "W", "W", "Si", "W", "W", "Si"], "cartesian_positions_angstrom": [[-0.335, 1.848, -12.728], [-1.082, 4.252, -12.579], [-0.232, 6.517, -12.547], [4.027, 4.241, -12.462], [2.282, 6.035, -12.193], [-3.235, 5.418, -11.624], [1.155, 4.012, -11.302], [0.698, 8.309, -10.795], [-1.753, 2.798, -10.684], [-1.809, 7.424, -10.433], [3.815, 5.286, -10.008], [0.604, 2.062, -9.844], [1.164, 6.062, -9.738], [-1.43, 5.024, -9.622], [-1.989, 7.575, -8.52], [2.511, 5.117, -8.425], [-0.086, 9.988, -8.409], [-0.111, 5.104, -8.372], [-2.522, 4.988, -8.334], [0.716, 2.497, -8.18], [-1.535, 2.543, -7.927], [1.105, 7.496, -7.847], [-1.879, 7.559, -7.195], [-0.176, 2.509, -7.192], [4.576, 5.03, -7.103], [2.927, 5.059, -7.08], [2.421, 7.56, -7.054], [-2.097, 5.023, -7.045], [-0.444, 5.046, -7.024], [-0.152, 7.547, -6.913], [2.638, 3.769, -6.312], [-2.384, 6.312, -6.291], [-0.078, 1.264, -6.289], [-0.071, 3.761, -6.27], [2.518, 6.282, -6.222], [-2.513, 3.787, -6.205], [-0.048, 8.835, -6.191], [-0.043, 6.279, -6.159], [1.272, 1.269, -5.454], [1.273, 3.757, -5.444], [1.258, 6.252, -5.345], [-3.786, 3.826, -5.36], [-1.265, 1.288, -5.31], [-1.266, 3.741, -5.294], [-1.257, 8.808, -5.277], [-1.255, 6.307, -5.261], [1.266, 2.507, -4.512], [1.273, 5.014, -4.474], [-3.771, 5.057, -4.476], [1.258, 7.559, -4.464], [3.77, 5.04, -4.433], [-1.257, 2.517, -4.418], [-1.264, 5.032, -4.422], [-1.263, 7.555, -4.405], [0.0, 0.0, -3.561], [0.0, 2.518, -3.561], [-2.518, 2.518, -3.561], [-2.518, 5.036, -3.561], [2.518, 2.518, -3.561], [2.518, 5.036, -3.561], [0.0, 5.036, -3.561], [0.0, 7.553, -3.561], [0.0, 1.259, -2.67], [0.0, 3.777, -2.67], [-2.518, 3.777, -2.67], [-2.518, 6.294, -2.67], [2.518, 3.777, -2.67], [2.518, 6.294, -2.67], [0.0, 6.294, -2.67], [0.0, 8.812, -2.67], [-3.777, 3.777, -1.78], [1.259, 1.259, -1.78], [-1.259, 1.259, -1.78], [-1.259, 3.777, -1.78], [-1.259, 6.294, -1.78], [3.777, 3.777, -1.78], [1.259, 3.777, -1.78], [1.259, 6.294, -1.78], [-3.777, 5.036, -0.89], [1.259, 2.518, -0.89], [-1.259, 2.518, -0.89], [-1.259, 5.036, -0.89], [-1.259, 7.553, -0.89], [3.777, 5.036, -0.89], [1.259, 5.036, -0.89], [1.259, 7.553, -0.89], [-2.518, 2.518, 0.0], [-2.518, 5.036, 0.0], [0.0, 0.0, 0.0], [0.0, 2.518, 0.0], [0.0, 5.036, 0.0], [0.0, 7.553, 0.0], [2.518, 2.518, 0.0], [2.518, 5.036, 0.0], [-2.518, 3.777, 0.89], [-2.518, 6.294, 0.89], [0.0, 1.259, 0.89], [0.0, 3.777, 0.89], [0.0, 6.294, 0.89], [0.0, 8.812, 0.89], [2.518, 3.777, 0.89], [2.518, 6.294, 0.89], [-1.259, 1.259, 1.78], [-1.259, 3.777, 1.78], [-3.777, 3.777, 1.78], [1.259, 1.259, 1.78], [1.259, 3.777, 1.78], [1.259, 6.294, 1.78], [-1.259, 6.294, 1.78], [3.777, 3.777, 1.78], [-1.259, 2.518, 2.67], [-1.259, 5.036, 2.67], [-3.777, 5.036, 2.67], [1.259, 2.518, 2.67], [1.259, 5.036, 2.67], [1.259, 7.553, 2.67], [-1.259, 7.553, 2.67], [3.777, 5.036, 2.67], [0.0, 0.0, 3.561], [0.0, 2.518, 3.561], [-2.518, 2.518, 3.561], [-2.518, 5.036, 3.561], [2.518, 2.518, 3.561], [2.518, 5.036, 3.561], [0.0, 5.036, 3.561], [0.0, 7.553, 3.561], [0.003, 8.802, 4.449], [-2.518, 3.766, 4.451], [-0.001, 3.765, 4.446], [2.515, 3.766, 4.451], [-0.004, 6.306, 4.455], [-2.516, 6.306, 4.454], [0.006, 1.269, 4.453], [2.51, 6.304, 4.455], [1.263, 8.807, 5.34], [1.249, 3.767, 5.336], [-1.256, 8.804, 5.338], [-1.256, 3.772, 5.338], [-3.765, 6.309, 5.346], [-1.26, 1.268, 5.343], [-1.259, 6.315, 5.352], [1.244, 6.308, 5.351], [3.779, 5.023, 6.188], [-3.76, 5.036, 6.191], [1.241, 5.028, 6.194], [-1.252, 5.037, 6.194], [1.261, 2.534, 6.269], [-1.26, 2.523, 6.269], [1.252, 7.569, 6.267], [-1.264, 7.574, 6.29], [0.024, 10.063, 7.03], [2.492, 5.019, 7.03], [-2.481, 5.037, 7.064], [-0.031, 5.032, 7.077], [2.493, 7.556, 7.176], [0.019, 2.523, 7.182], [0.007, 7.587, 7.203], [2.511, 2.546, 7.209], [2.521, 6.236, 7.979], [-0.004, 1.216, 7.997], [-2.504, 6.257, 8.0], [-2.529, 3.823, 8.014], [0.008, 6.252, 8.017], [-0.014, 3.813, 8.039], [-0.004, 8.923, 8.064], [2.498, 3.877, 8.071], [3.774, 5.855, 8.608], [1.266, 5.861, 8.817], [-3.754, 5.896, 8.827], [3.76, 4.376, 8.854], [-3.771, 4.24, 8.853], [-1.235, 6.218, 8.889], [1.219, 4.225, 8.89], [-1.289, 3.836, 8.9], [-1.265, 5.0, 9.644], [-1.192, 7.112, 9.882], [-1.352, 2.843, 9.918], [1.354, 1.362, 10.101], [1.354, 6.318, 10.145], [-3.721, 3.812, 10.21], [3.73, 4.311, 10.247], [1.1, 3.901, 10.255], [2.231, 7.575, 10.841], [-2.089, 6.41, 11.534], [0.321, 2.422, 11.561], [3.871, 5.312, 11.598], [1.152, 5.01, 12.039], [-3.886, 4.598, 12.419], [-1.33, 4.273, 12.613], [3.013, 3.432, 13.031], [2.568, 7.129, 13.192], [-2.992, 6.405, 13.948], [0.317, 3.167, 14.203], [-0.406, 5.987, 14.193], [0.409, 8.232, 14.26], [-0.353, 0.552, 14.382], [2.028, 5.172, 14.694], [-2.401, 4.327, 15.102], [-1.886, 8.213, 15.764], [-1.299, 2.372, 16.105], [1.162, 6.98, 16.393], [0.353, 9.298, 16.492], [0.392, 4.236, 16.48], [1.189, 1.537, 16.627], [-1.288, 6.104, 16.85], [3.167, 5.378, 17.316], [-2.424, 4.145, 17.915], [2.042, 3.424, 18.366], [-0.423, 7.977, 18.601], [-4.654, 5.267, 18.725], [0.37, 5.302, 18.739], [-0.418, 2.554, 18.833], [2.064, 7.144, 19.163], [-2.411, 6.366, 19.465], [3.167, 5.172, 20.171], [-1.294, 4.388, 20.491]]}, "structure_relaxed_in_r2scan": {"lattice_angstrom": [[5.035, 5.035, 0.0], [-5.035, 5.035, 0.0], [1.564, -2.837, 33.547]], "species": ["W", "Si", "W", "W", "Si", "W", "W", "Si", "W", "W", "W", "Si", "W", "Si", "O", "O", "O", "O", "O", "O", "O", "O", "C", "C", "C", "C", "C", "C", "C", "C", "C", "C", "C", "C", "C", "C", "C", "C", "C", "C", "C", "C", "C", "C", "C", "C", "C", "C", "C", "C", "C", "C", "C", "C", "C", "C", "C", "C", "C", "C", "C", "C", "C", "C", "C", "C", "C", "C", "C", "C", "C", "C", "C", "C", "C", "C", "C", "C", "C", "C", "C", "C", "C", "C", "C", "C", "C", "C", "C", "C", "C", "C", "C", "C", "C", "C", "C", "C", "C", "C", "C", "C", "C", "C", "C", "C", "C", "C", "C", "C", "C", "C", "C", "C", "C", "C", "C", "C", "C", "C", "C", "C", "C", "C", "C", "C", "C", "C", "C", "C", "C", "C", "C", "C", "C", "C", "C", "C", "C", "C", "C", "C", "C", "C", "C", "C", "C", "C", "C", "C", "C", "C", "C", "C", "C", "C", "C", "C", "C", "C", "C", "C", "C", "C", "C", "C", "C", "C", "C", "C", "C", "C", "C", "C", "O", "O", "O", "O", "O", "O", "O", "O", "Si", "W", "W", "Si", "W", "W", "Si", "W", "W", "Si", "W", "W", "Si", "W", "Si", "W", "W", "Si", "W", "Si", "W", "W", "Si", "W", "W", "Si", "W", "Si", "W", "W", "Si", "W", "W", "Si"], "cartesian_positions_angstrom": [[-0.398, 1.827, -12.753], [-1.108, 4.236, -12.558], [-0.296, 6.496, -12.592], [3.938, 4.268, -12.511], [2.212, 6.08, -12.203], [-3.241, 5.413, -11.613], [1.165, 4.054, -11.287], [0.653, 8.282, -10.896], [-1.79, 2.825, -10.635], [-1.818, 7.395, -10.46], [3.833, 5.251, -9.998], [0.594, 2.067, -9.873], [1.223, 6.097, -9.736], [-1.39, 5.052, -9.635], [-2.015, 7.593, -8.522], [2.512, 5.119, -8.404], [-0.088, 9.966, -8.397], [-0.103, 5.126, -8.377], [-2.514, 4.987, -8.342], [0.704, 2.495, -8.193], [-1.55, 2.538, -7.928], [1.106, 7.522, -7.834], [-1.87, 7.556, -7.212], [-0.175, 2.508, -7.209], [4.571, 5.027, -7.094], [2.932, 5.058, -7.07], [2.411, 7.561, -7.042], [-2.088, 5.028, -7.055], [-0.439, 5.049, -7.038], [-0.134, 7.548, -6.916], [2.636, 3.766, -6.312], [-2.394, 6.311, -6.3], [-0.078, 1.267, -6.292], [-0.062, 3.762, -6.29], [2.524, 6.287, -6.213], [-2.512, 3.792, -6.208], [-0.043, 8.832, -6.18], [-0.042, 6.276, -6.158], [1.271, 1.274, -5.453], [1.274, 3.758, -5.448], [1.255, 6.255, -5.35], [-3.782, 3.824, -5.357], [-1.265, 1.288, -5.303], [-1.26, 3.74, -5.303], [-1.258, 8.813, -5.275], [-1.26, 6.298, -5.263], [1.263, 2.516, -4.514], [1.267, 5.017, -4.479], [-3.771, 5.056, -4.48], [1.258, 7.556, -4.462], [3.773, 5.045, -4.428], [-1.257, 2.517, -4.421], [-1.264, 5.025, -4.424], [-1.265, 7.554, -4.41], [0.0, 0.0, -3.561], [0.0, 2.518, -3.561], [-2.518, 2.518, -3.561], [-2.518, 5.036, -3.561], [2.518, 2.518, -3.561], [2.518, 5.036, -3.561], [0.0, 5.036, -3.561], [0.0, 7.553, -3.561], [0.0, 1.259, -2.67], [0.0, 3.777, -2.67], [-2.518, 3.777, -2.67], [-2.518, 6.294, -2.67], [2.518, 3.777, -2.67], [2.518, 6.294, -2.67], [0.0, 6.294, -2.67], [0.0, 8.812, -2.67], [-3.777, 3.777, -1.78], [1.259, 1.259, -1.78], [-1.259, 1.259, -1.78], [-1.259, 3.777, -1.78], [-1.259, 6.294, -1.78], [3.777, 3.777, -1.78], [1.259, 3.777, -1.78], [1.259, 6.294, -1.78], [-3.777, 5.036, -0.89], [1.259, 2.518, -0.89], [-1.259, 2.518, -0.89], [-1.259, 5.036, -0.89], [-1.259, 7.553, -0.89], [3.777, 5.036, -0.89], [1.259, 5.036, -0.89], [1.259, 7.553, -0.89], [-2.518, 2.518, 0.0], [-2.518, 5.036, 0.0], [0.0, 0.0, 0.0], [0.0, 2.518, 0.0], [0.0, 5.036, 0.0], [0.0, 7.553, 0.0], [2.518, 2.518, 0.0], [2.518, 5.036, 0.0], [-2.518, 3.777, 0.89], [-2.518, 6.294, 0.89], [0.0, 1.259, 0.89], [0.0, 3.777, 0.89], [0.0, 6.294, 0.89], [0.0, 8.812, 0.89], [2.518, 3.777, 0.89], [2.518, 6.294, 0.89], [-1.259, 1.259, 1.78], [-1.259, 3.777, 1.78], [-3.777, 3.777, 1.78], [1.259, 1.259, 1.78], [1.259, 3.777, 1.78], [1.259, 6.294, 1.78], [-1.259, 6.294, 1.78], [3.777, 3.777, 1.78], [-1.259, 2.518, 2.67], [-1.259, 5.036, 2.67], [-3.777, 5.036, 2.67], [1.259, 2.518, 2.67], [1.259, 5.036, 2.67], [1.259, 7.553, 2.67], [-1.259, 7.553, 2.67], [3.777, 5.036, 2.67], [0.0, 0.0, 3.561], [0.0, 2.518, 3.561], [-2.518, 2.518, 3.561], [-2.518, 5.036, 3.561], [2.518, 2.518, 3.561], [2.518, 5.036, 3.561], [0.0, 5.036, 3.561], [0.0, 7.553, 3.561], [0.0, 8.803, 4.449], [-2.514, 3.765, 4.448], [-0.001, 3.765, 4.448], [2.516, 3.768, 4.45], [-0.005, 6.306, 4.453], [-2.518, 6.306, 4.452], [0.004, 1.268, 4.453], [2.516, 6.303, 4.454], [1.264, 8.8, 5.334], [1.253, 3.767, 5.337], [-1.259, 8.806, 5.34], [-1.257, 3.765, 5.34], [-3.767, 6.31, 5.346], [-1.258, 1.267, 5.34], [-1.262, 6.31, 5.347], [1.248, 6.304, 5.342], [3.774, 5.03, 6.19], [-3.766, 5.03, 6.185], [1.243, 5.028, 6.193], [-1.256, 5.034, 6.191], [1.261, 2.531, 6.274], [-1.263, 2.517, 6.271], [1.253, 7.559, 6.268], [-1.254, 7.57, 6.283], [0.014, 10.07, 7.038], [2.5, 5.023, 7.043], [-2.491, 5.036, 7.053], [-0.028, 5.029, 7.071], [2.496, 7.546, 7.181], [0.011, 2.51, 7.184], [0.01, 7.578, 7.207], [2.515, 2.537, 7.201], [2.526, 6.22, 7.994], [0.002, 1.193, 7.997], [-2.508, 6.247, 7.989], [-2.528, 3.824, 8.016], [0.01, 6.252, 8.007], [-0.01, 3.808, 8.039], [0.001, 8.918, 8.063], [2.509, 3.869, 8.073], [3.786, 5.872, 8.738], [1.266, 5.874, 8.822], [-3.755, 5.899, 8.815], [3.772, 4.349, 8.875], [-3.767, 4.243, 8.855], [-1.242, 6.212, 8.866], [1.222, 4.237, 8.884], [-1.289, 3.846, 8.903], [-1.266, 5.02, 9.618], [-1.212, 7.098, 9.85], [-1.366, 2.901, 9.932], [1.34, 1.394, 10.068], [1.346, 6.333, 10.143], [-3.724, 3.827, 10.206], [3.741, 4.195, 10.254], [1.116, 3.898, 10.233], [2.226, 7.591, 10.842], [-2.142, 6.441, 11.491], [0.277, 2.493, 11.515], [3.894, 5.364, 11.453], [1.231, 4.988, 12.047], [-3.864, 4.672, 12.367], [-1.273, 4.342, 12.59], [3.056, 3.471, 12.992], [2.621, 7.203, 13.201], [-2.99, 6.447, 13.902], [0.387, 3.233, 14.195], [-0.377, 6.094, 14.174], [0.436, 8.327, 14.241], [-0.35, 0.642, 14.402], [2.07, 5.239, 14.64], [-2.349, 4.423, 15.089], [-1.849, 8.286, 15.771], [-1.228, 2.499, 16.131], [1.271, 7.102, 16.378], [0.42, 9.399, 16.478], [0.445, 4.34, 16.456], [1.262, 1.636, 16.633], [-1.222, 6.185, 16.834], [3.22, 5.477, 17.242], [-2.336, 4.245, 17.96], [2.098, 3.541, 18.35], [-0.374, 8.085, 18.55], [-4.584, 5.371, 18.725], [0.462, 5.426, 18.712], [-0.374, 2.638, 18.846], [2.128, 7.248, 19.143], [-2.336, 6.474, 19.431], [3.245, 5.301, 20.136], [-1.21, 4.515, 20.497]]}}], "run_times": ["structure search with the learned potential PET-MAD, 2 runs (216 to 240 atoms): 1,640 to 2,029 s each on 16 vCPUs (AMD EPYC).", "r²SCAN relaxation in our DFT code, 2 runs (216 to 240 atoms): 314 to 758 s each on 16 vCPUs (AMD EPYC, Intel Xeon).", "r²SCAN single point in our DFT code, 2 runs (216 to 240 atoms): 956 to 1,324 s each on 16 vCPUs (AMD EPYC, Intel Xeon)."]}